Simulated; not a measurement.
{"formula": "Sr3In2Bi4", "space_group": "Pnnm", "property": "Bader charges", "method": {"name": "r²SCAN+rVV10, with Bader's analysis of the density", "program": "our DFT code", "known_error": "In our tests on over 100 crystals, our DFT code's and VASP's mean charges of an element differed by 0.01 e in the median, and by about 0.3 e at most, in perchlorates, where our DFT code's match a calculation with all the electrons."}, "notes": ["Sites are numbered by element in the order of the structure's list, and are given only where an element's atoms differ by 0.05 e or more.", "A Bader charge is not an oxidation state: in a salt it's usually smaller, and in an alloy it also counts how the atoms share the space.", "Our own script averages the atoms' charges, and gives any maximum of the density on a bond between two like atoms of a non-metal or metalloid to those atoms.", "Electrons between the atoms, as in an electride, count as an atom's unless the density has a maximum there.", "The values leave out spin–orbit coupling."], "caution": "The crystal's structure or ground state is in some doubt; see the notes after the results.", "values": {"mean_charges_e": {"Sr": 1.39, "In": 0.3, "Bi": -1.2}, "charges_of_unlike_sites_e": {"Bi1": -1.26, "Bi2": -1.13}, "mean_basin_volumes_Å3": {"Sr": 21.6, "In": 29.1, "Bi": 49.3}}, "structure": {"cell": {"a": 7.298, "b": 17.905, "c": 4.901}, "sites": [["Sr", "2a", 0, 0, 0], ["Sr", "4g", 0.3019, 0.1965, 0], ["In", "4g", 0.1463, 0.4119, 0], ["Bi", "4g", 0.2168, 0.829, 0], ["Bi", "4g", 0.252, 0.5716, 0]], "relaxed_in": "r²SCAN+rVV10", "starting_structure": "a calculated one from the Alexandria database"}, "ground_state": {"method": "r²SCAN+rVV10", "program": "our DFT code", "energy_above_hull_meV_per_atom": 7, "magnetic_order": "none"}, "notes_on_the_results": {"notes": ["The remaining notes are on the crystal's structure and ground state.", "The ground state's bands, in r²SCAN+rVV10, touch or overlap only slightly, and that functional can close a real gap.", "Spin–orbit coupling takes the ground state's density of states at the Fermi level from 0.02 to 0.09 per eV per atom."]}, "run_times": {"this_property": ["Our DFT code, r²SCAN+rVV10 single point with Bader charges (18 atoms, 140 k-points): 33 s on 16 vCPUs (AMD EPYC)."]}}